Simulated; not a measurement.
{"material": "amorphous Al₀.₇Ca₀.₃O₁.₃₅ on SiGe₃", "family": "amorphous insulators on silicon, germanium and other cubic channels", "design": {"channel": "SiGe3", "host": "Al", "guest": "Ca", "share": 0.3, "nitrogen": 0}, "what": "one periodic stack of amorphous Al₀.₇Ca₀.₃O₁.₃₅ and SiGe₃(001), with two interfaces", "formula": "Al42Ca18Ge64O97Si24", "method": "A stack is periodic, with two abrupt interfaces on SiGe₃(001), and has no native oxide, interlayer, hydrogen or fixed charge. The insulator has just enough extra anions to take the electrons of the faces' cut bonds. The channel is an unstrained, ordered cell of eight atoms, and not a random alloy. The insulator was melted and quenched between the faces by the learned potential PET-MAD, with every mass set to 25 u, under restraints that keep the channel whole, its back bonds free of anions, the anions apart and the film unpolarised. Then r²SCAN relaxed it for up to about eight steps at one k-point, with the channel's inner planes held, and lined up the two sides by the potentials at their atoms. The insulator's edges are medians over 6 cells of the glass alone, which PET-MAD quenched and r²SCAN relaxed. They are from PBE0 with 1/ε∞ of exact exchange, in one snapshot of PET-MAD's zero-point and 300 K vibrations. The channel's edges are HSE06's at r²SCAN's lattice, with the valence edge raised as spin–orbit coupling raises r²SCAN's. The code is our DFT code, but for the channel's lattice and spin–orbit shift and the glass's ε∞, which are VASP's.", "check_against_measurements": {"summary": "This method failed its check, against internal photoemission from one group on 12 channels and photoemission from seven groups on silicon. Between channels, a change in the insulator's conduction edge over the channel's valence edge was 0.68 eV off (root mean square), where 0.5 was allowed and predicting no change gives 0.70. A change of insulator was 0.69 eV off for electrons, against 0.64, and 0.87 for holes, against 0.92. Without silica, both were about twice as far off as predicting no change. Against internal photoemission, the conduction edges of insulators other than silica lay 0.5 eV too low on silicon, on average, and 0.5 eV too high on germanium. Barriers for holes were 0.7 eV too high on average, and Al₂O₃'s and HfO₂'s on silicon 0.9 to 2.3 eV too high. Nine of the alloy channels weren't compared, SiGe among them. The channel's gap, which the barrier for electrons subtracts, is unchecked, as are the density, the permittivity and the bonds.", "properties": {}}, "caveats": ["The potential feels no long-range field, and it sets where the ions near the interface end up, and so the interface's dipole. Melting eight pairs again in r²SCAN moved their mean barriers by up to 0.7 eV, and the standard errors leave that out.", "A stack has a gap if r²SCAN gives it over 0.3 eV at its one k-point. The others are averaged in, and the mean is unsound if they are the majority.", "By our own rule, a cell is partly crystallised if its cations' strongest Bragg peak is over half a perfect crystal's. Glassy ones have 0.15 to 0.4 of it, and some lie between.", "The hybrid's gaps of these glasses can miss those of real films by about 2 eV either way. Silica's is 9.9 eV against a measured 8.9 (Afanas'ev and Stesmans, 2000)."], "this_stack": {"electron_barrier_ev": 2.034, "hole_barrier_ev": 4.022, "r2scan_gap_at_one_k_point_ev": 1.252}, "mean_of_all_stacks": {"electron_barrier_ev": 2.536, "hole_barrier_ev": 3.516, "percent_with_a_gap": 80.0}, "partly_crystallised": false, "strongest_bragg_peak_of_the_cations": 0.259, "mean_atom_of_the_channel_faces": {"bonds_to_insulator_anions": 2.062, "bonds_to_insulator_cations": 0.0, "bonds_along_the_face": 0.0, "share_with_under_four_bonds": 0.0}, "largest_force_left_ev_angstrom": 0.262, "quench_ps": 13.8, "structure_from_learned_potential": {"lattice_angstrom": [[11.229, 0.0, 0.0], [0.0, 11.229, 0.0], [0.0, 0.0, 32.827]], "sites_fractional": [["Ge", 0.0242, 0.0137, 0.4289], ["Ge", 0.2262, 0.2539, 0.4294], ["Ge", 0.0209, 0.5243, 0.4301], ["Ge", 0.2261, 0.7532, 0.4286], ["Ge", 0.5256, 0.018, 0.4178], ["Ge", 0.7405, 0.2659, 0.4232], ["Ge", 0.5203, 0.5368, 0.4228], ["Ge", 0.7321, 0.7541, 0.4251], ["Ge", 0.3698, 0.1359, 0.3863], ["Ge", 0.3648, 0.6354, 0.3854], ["Ge", 0.8689, 0.1225, 0.3872], ["Ge", 0.8734, 0.6273, 0.3875], ["Si", 0.1225, 0.386, 0.3842], ["Si", 0.1285, 0.8851, 0.3822], ["Si", 0.6227, 0.3906, 0.3806], ["Si", 0.6309, 0.8796, 0.3772], ["Si", 0.2539, 0.0056, 0.3423], ["Si", 0.2497, 0.5018, 0.3429], ["Si", 0.755, 0.003, 0.3406], ["Si", 0.7548, 0.5049, 0.342], ["Ge", 0.9993, 0.2513, 0.3445], ["Ge", 0.9996, 0.7539, 0.3436], ["Ge", 0.4986, 0.2561, 0.3425], ["Ge", 0.4979, 0.7515, 0.3416], ["Ge", 0.1264, 0.1236, 0.2993], ["Ge", 0.3736, 0.3764, 0.2993], ["Ge", 0.1264, 0.6236, 0.2993], ["Ge", 0.3736, 0.8764, 0.2993], ["Ge", 0.6264, 0.1236, 0.2993], ["Ge", 0.8736, 0.3764, 0.2993], ["Ge", 0.6264, 0.6236, 0.2993], ["Ge", 0.8736, 0.8764, 0.2993], ["Ge", 0.0014, 0.9986, 0.2556], ["Ge", 0.2486, 0.2514, 0.2556], ["Ge", 0.0014, 0.4986, 0.2556], ["Ge", 0.2486, 0.7514, 0.2556], ["Ge", 0.5014, 0.9986, 0.2556], ["Ge", 0.7486, 0.2514, 0.2556], ["Ge", 0.5014, 0.4986, 0.2556], ["Ge", 0.7486, 0.7514, 0.2556], ["Ge", 0.3736, 0.1236, 0.2128], ["Ge", 0.3736, 0.6236, 0.2128], ["Ge", 0.8736, 0.1236, 0.2128], ["Ge", 0.8736, 0.6236, 0.2128], ["Si", 0.1264, 0.3764, 0.2128], ["Si", 0.1264, 0.8764, 0.2128], ["Si", 0.6264, 0.3764, 0.2128], ["Si", 0.6264, 0.8764, 0.2128], ["Si", 0.2486, 0.9986, 0.171], ["Si", 0.2486, 0.4986, 0.171], ["Si", 0.7486, 0.9986, 0.171], ["Si", 0.7486, 0.4986, 0.171], ["Ge", 0.0014, 0.2514, 0.171], ["Ge", 0.0014, 0.7514, 0.171], ["Ge", 0.5014, 0.2514, 0.171], ["Ge", 0.5014, 0.7514, 0.171], ["Ge", 0.1264, 0.1236, 0.1283], ["Ge", 0.3736, 0.3764, 0.1283], ["Ge", 0.1264, 0.6236, 0.1283], ["Ge", 0.3736, 0.8764, 0.1283], ["Ge", 0.6264, 0.1236, 0.1283], ["Ge", 0.8736, 0.3764, 0.1283], ["Ge", 0.6264, 0.6236, 0.1283], ["Ge", 0.8736, 0.8764, 0.1283], ["Ge", 0.9979, 0.0007, 0.0813], ["Ge", 0.2516, 0.2498, 0.082], ["Ge", 0.9986, 0.5013, 0.0855], ["Ge", 0.2565, 0.7421, 0.0877], ["Ge", 0.504, 0.0001, 0.0829], ["Ge", 0.7593, 0.2392, 0.0824], ["Ge", 0.5077, 0.4921, 0.0837], ["Ge", 0.7485, 0.7523, 0.0837], ["Ge", 0.3792, 0.1253, 0.0364], ["Ge", 0.3749, 0.6153, 0.0434], ["Ge", 0.8707, 0.1142, 0.0294], ["Ge", 0.8731, 0.6195, 0.0401], ["Si", 0.1236, 0.3826, 0.0438], ["Si", 0.137, 0.8688, 0.0482], ["Si", 0.6421, 0.3702, 0.0421], ["Si", 0.6464, 0.8932, 0.0409], ["Si", 0.2745, 0.9597, 0.0046], ["Si", 0.2275, 0.5158, 0.002], ["Si", 0.7511, 0.0583, 0.9649], ["Si", 0.7727, 0.4713, 0.9969], ["Ge", 0.9939, 0.2824, 0.9946], ["Ge", 0.0325, 0.7327, 0.0038], ["Ge", 0.5326, 0.2436, 0.9953], ["Ge", 0.4958, 0.7687, 0.0107], ["O", 0.5047, 0.719, 0.8237], ["Ca", 0.9576, 0.779, 0.8395], ["O", 0.631, 0.9483, 0.8493], ["Al", 0.7512, 0.6287, 0.859], ["Ca", 0.9623, 0.3942, 0.8917], ["O", 0.8033, 0.0614, 0.6349], ["O", 0.5982, 0.6333, 0.6409], ["Al", 0.2064, 0.3556, 0.9278], ["Al", 0.8376, 0.7642, 0.6658], ["O", 0.1094, 0.1448, 0.4407], ["O", 0.0099, 0.6244, 0.7463], ["Al", 0.0031, 0.1464, 0.6], ["Al", 0.2412, 0.4857, 0.8112], ["O", 0.4606, 0.9257, 0.5409], ["Al", 0.2261, 0.0459, 0.5684], ["O", 0.6304, 0.8972, 0.7685], ["O", 0.6138, 0.0617, 0.5983], ["O", 0.4945, 0.7782, 0.707], ["O", 0.5791, 0.3646, 0.6374], ["O", 0.2327, 0.3133, 0.4783], ["O", 0.538, 0.8673, 0.6204], ["O", 0.0008, 0.9085, 0.7925], ["Al", 0.6277, 0.1518, 0.493], ["Al", 0.9223, 0.0279, 0.6679], ["Al", 0.6797, 0.4298, 0.7412], ["O", 0.7561, 0.7318, 0.8172], ["O", 0.7182, 0.7404, 0.8951], ["Al", 0.5223, 0.3911, 0.6848], ["Ca", 0.0339, 0.4624, 0.6396], ["Al", 0.5523, 0.9225, 0.7238], ["O", 0.1281, 0.0611, 0.7387], ["Ca", 0.3891, 0.8349, 0.9192], ["O", 0.1526, 0.1004, 0.831], ["O", 0.2863, 0.2076, 0.7758], ["O", 0.1247, 0.2869, 0.7011], ["Al", 0.7307, 0.8959, 0.8886], ["O", 0.9203, 0.679, 0.5398], ["O", 0.071, 0.2946, 0.9472], ["O", 0.9248, 0.8809, 0.6838], ["Ca", 0.3272, 0.4465, 0.5192], ["O", 0.7655, 0.4861, 0.5835], ["O", 0.9281, 0.6339, 0.6642], ["O", 0.1916, 0.7636, 0.9041], ["O", 0.3521, 0.0107, 0.8883], ["O", 0.8765, 0.387, 0.9771], ["Ca", 0.4646, 0.1776, 0.9016], ["O", 0.0291, 0.9567, 0.4813], ["O", 0.1235, 0.6405, 0.4401], ["Al", 0.037, 0.1856, 0.7291], ["O", 0.0551, 0.0485, 0.6397], ["Al", 0.4776, 0.9816, 0.59], ["Ca", 0.1014, 0.8427, 0.6268], ["O", 0.3796, 0.3569, 0.7021], ["O", 0.8627, 0.3644, 0.4364], ["Al", 0.1587, 0.6119, 0.7287], ["Ca", 0.7446, 0.2358, 0.6625], ["O", 0.1927, 0.5746, 0.5339], ["Al", 0.6715, 0.3698, 0.8368], ["Ca", 0.8335, 0.9598, 0.7546], ["O", 0.5384, 0.418, 0.5487], ["Al", 0.7818, 0.6065, 0.5476], ["O", 0.904, 0.1321, 0.7073], ["O", 0.3988, 0.9787, 0.7247], ["O", 0.9405, 0.2826, 0.6188], ["Ca", 0.457, 0.3141, 0.7725], ["Al", 0.8823, 0.2098, 0.818], ["O", 0.1354, 0.1713, 0.5725], ["O", 0.6073, 0.2301, 0.8516], ["O", 0.3881, 0.6109, 0.8901], ["O", 0.3892, 0.8772, 0.9913], ["O", 0.6293, 0.1362, 0.9686], ["O", 0.8972, 0.5738, 0.8572], ["Al", 0.6348, 0.3924, 0.5896], ["Ca", 0.9582, 0.4746, 0.7949], ["O", 0.7436, 0.5126, 0.5034], ["O", 0.1763, 0.5269, 0.6833], ["O", 0.7555, 0.8256, 0.4715], ["Al", 0.6254, 0.8167, 0.8135], ["O", 0.4945, 0.3176, 0.95], ["O", 0.6038, 0.6639, 0.4413], ["Al", 0.1274, 0.9927, 0.7882], ["O", 0.2183, 0.4846, 0.7572], ["Ca", 0.2448, 0.0712, 0.6736], ["Al", 0.154, 0.2359, 0.8049], ["Al", 0.877, 0.3624, 0.575], ["O", 0.7155, 0.0602, 0.5225], ["O", 0.9873, 0.5012, 0.4834], ["O", 0.2058, 0.959, 0.9621], ["Al", 0.9409, 0.0638, 0.8944], ["Al", 0.0407, 0.5687, 0.534], ["Al", 0.4112, 0.0258, 0.5036], ["O", 0.7739, 0.111, 0.7998], ["O", 0.757, 0.8234, 0.6254], ["O", 0.9902, 0.8071, 0.9574], ["O", 0.7516, 0.7036, 0.7075], ["Al", 0.4813, 0.5765, 0.8468], ["O", 0.3951, 0.4731, 0.8188], ["O", 0.2592, 0.7288, 0.7364], ["O", 0.629, 0.5153, 0.8618], ["Al", 0.6079, 0.4279, 0.502], ["Ca", 0.0725, 0.2076, 0.5086], ["Al", 0.6263, 0.7435, 0.6068], ["Al", 0.598, 0.6628, 0.6922], ["Al", 0.1112, 0.8746, 0.9311], ["Al", 0.3612, 0.0622, 0.7728], ["O", 0.0863, 0.0042, 0.9007], ["Al", 0.6724, 0.9632, 0.6379], ["O", 0.1398, 0.6221, 0.9855], ["O", 0.7345, 0.2678, 0.582], ["O", 0.8279, 0.4702, 0.7351], ["O", 0.29, 0.4404, 0.9655], ["O", 0.8733, 0.9349, 0.8748], ["O", 0.2498, 0.8169, 0.4765], ["Al", 0.3389, 0.8272, 0.7051], ["O", 0.6368, 0.1179, 0.439], ["O", 0.9976, 0.47, 0.5733], ["Ca", 0.5683, 0.798, 0.5014], ["O", 0.903, 0.3077, 0.5244], ["O", 0.6242, 0.4118, 0.7891], ["O", 0.4794, 0.1621, 0.5049], ["O", 0.2768, 0.9443, 0.7928], ["O", 0.1974, 0.6245, 0.8322], ["Ca", 0.7354, 0.7384, 0.9623], ["O", 0.2618, 0.2335, 0.8993], ["O", 0.7012, 0.5369, 0.9614], ["O", 0.6513, 0.9842, 0.6902], ["O", 0.4683, 0.9439, 0.461], ["O", 0.5018, 0.1079, 0.7893], ["O", 0.1359, 0.3782, 0.8244], ["O", 0.6817, 0.2995, 0.48], ["Ca", 0.8679, 0.9023, 0.5229], ["O", 0.251, 0.8724, 0.6655], ["O", 0.5738, 0.5218, 0.7136], ["Ca", 0.3167, 0.7599, 0.8013], ["Al", 0.6286, 0.095, 0.8205], ["O", 0.8261, 0.3536, 0.8299], ["Al", 0.2166, 0.0864, 0.8821], ["O", 0.3405, 0.0464, 0.604], ["O", 0.8568, 0.111, 0.937], ["O", 0.5291, 0.719, 0.9603], ["O", 0.9073, 0.0734, 0.5653], ["Ca", 0.4982, 0.5198, 0.9447], ["Al", 0.7516, 0.1123, 0.573], ["Al", 0.2318, 0.3985, 0.7098], ["O", 0.1419, 0.9083, 0.5609], ["O", 0.9498, 0.1908, 0.865], ["O", 0.003, 0.2353, 0.7803], ["O", 0.7066, 0.9373, 0.9407], ["Al", 0.1651, 0.91, 0.507], ["O", 0.4876, 0.4774, 0.4717], ["O", 0.1553, 0.4823, 0.9006], ["Al", 0.8567, 0.4071, 0.4876], ["Al", 0.8823, 0.6042, 0.7159], ["Al", 0.2245, 0.6164, 0.8867], ["O", 0.6249, 0.3041, 0.7147], ["O", 0.6643, 0.7103, 0.5559], ["O", 0.2564, 0.0425, 0.5133]]}, "structure_after_r2scan": {"lattice_angstrom": [[11.229, 0.0, 0.0], [0.0, 11.229, 0.0], [0.0, 0.0, 32.827]], "sites_fractional": [["Ge", 0.0305, 0.015, 0.4276], ["Ge", 0.2262, 0.2531, 0.4296], ["Ge", 0.0125, 0.5204, 0.433], ["Ge", 0.2196, 0.7426, 0.4294], ["Ge", 0.5325, 0.024, 0.419], ["Ge", 0.7464, 0.241, 0.4148], ["Ge", 0.5173, 0.5329, 0.4252], ["Ge", 0.7273, 0.7522, 0.4265], ["Ge", 0.3723, 0.1356, 0.3873], ["Ge", 0.3627, 0.6287, 0.3866], ["Ge", 0.878, 0.1086, 0.3818], ["Ge", 0.8694, 0.6249, 0.3892], ["Si", 0.1193, 0.3846, 0.3857], ["Si", 0.1314, 0.8805, 0.3826], ["Si", 0.6248, 0.3872, 0.3829], ["Si", 0.6307, 0.8795, 0.3786], ["Si", 0.2549, 0.0041, 0.3425], ["Si", 0.2466, 0.4992, 0.3428], ["Si", 0.7518, 0.997, 0.3387], ["Si", 0.7527, 0.5035, 0.3423], ["Ge", 0.0019, 0.2516, 0.3431], ["Ge", 0.998, 0.7519, 0.344], ["Ge", 0.4991, 0.2573, 0.3427], ["Ge", 0.4959, 0.7506, 0.3424], ["Ge", 0.1264, 0.1236, 0.2993], ["Ge", 0.3736, 0.3764, 0.2993], ["Ge", 0.1264, 0.6236, 0.2993], ["Ge", 0.3736, 0.8764, 0.2993], ["Ge", 0.6264, 0.1236, 0.2993], ["Ge", 0.8736, 0.3764, 0.2993], ["Ge", 0.6264, 0.6236, 0.2993], ["Ge", 0.8736, 0.8764, 0.2993], ["Ge", 0.0014, 0.9986, 0.2556], ["Ge", 0.2486, 0.2514, 0.2556], ["Ge", 0.0014, 0.4986, 0.2556], ["Ge", 0.2486, 0.7514, 0.2556], ["Ge", 0.5014, 0.9986, 0.2556], ["Ge", 0.7486, 0.2514, 0.2556], ["Ge", 0.5014, 0.4986, 0.2556], ["Ge", 0.7486, 0.7514, 0.2556], ["Ge", 0.3736, 0.1236, 0.2128], ["Ge", 0.3736, 0.6236, 0.2128], ["Ge", 0.8736, 0.1236, 0.2128], ["Ge", 0.8736, 0.6236, 0.2128], ["Si", 0.1264, 0.3764, 0.2128], ["Si", 0.1264, 0.8764, 0.2128], ["Si", 0.6264, 0.3764, 0.2128], ["Si", 0.6264, 0.8764, 0.2128], ["Si", 0.2486, 0.9986, 0.171], ["Si", 0.2486, 0.4986, 0.171], ["Si", 0.7486, 0.9986, 0.171], ["Si", 0.7486, 0.4986, 0.171], ["Ge", 0.0014, 0.2514, 0.171], ["Ge", 0.0014, 0.7514, 0.171], ["Ge", 0.5014, 0.2514, 0.171], ["Ge", 0.5014, 0.7514, 0.171], ["Ge", 0.1264, 0.1236, 0.1283], ["Ge", 0.3736, 0.3764, 0.1283], ["Ge", 0.1264, 0.6236, 0.1283], ["Ge", 0.3736, 0.8764, 0.1283], ["Ge", 0.6264, 0.1236, 0.1283], ["Ge", 0.8736, 0.3764, 0.1283], ["Ge", 0.6264, 0.6236, 0.1283], ["Ge", 0.8736, 0.8764, 0.1283], ["Ge", 0.9978, 0.0002, 0.0821], ["Ge", 0.2518, 0.2489, 0.0831], ["Ge", 0.9985, 0.5009, 0.0862], ["Ge", 0.2566, 0.7418, 0.0883], ["Ge", 0.5039, 0.999, 0.0828], ["Ge", 0.7603, 0.2378, 0.0831], ["Ge", 0.5057, 0.493, 0.0846], ["Ge", 0.747, 0.7535, 0.0841], ["Ge", 0.3766, 0.1243, 0.0368], ["Ge", 0.3734, 0.6146, 0.0433], ["Ge", 0.8716, 0.1123, 0.0297], ["Ge", 0.8706, 0.6194, 0.0414], ["Si", 0.1232, 0.3804, 0.0452], ["Si", 0.1354, 0.8677, 0.0491], ["Si", 0.6377, 0.3681, 0.0441], ["Si", 0.6445, 0.8907, 0.0399], ["Si", 0.2723, 0.9588, 0.0058], ["Si", 0.2249, 0.5132, 0.0039], ["Si", 0.7451, 0.0485, 0.9674], ["Si", 0.767, 0.4703, 0.9999], ["Ge", 0.9905, 0.2836, 0.9967], ["Ge", 0.031, 0.7301, 0.0057], ["Ge", 0.5315, 0.2413, 0.9966], ["Ge", 0.4914, 0.7687, 0.0105], ["O", 0.4966, 0.7124, 0.8235], ["Ca", 0.9498, 0.7697, 0.8386], ["O", 0.6215, 0.941, 0.8494], ["Al", 0.7419, 0.6232, 0.859], ["Ca", 0.9657, 0.3875, 0.8885], ["O", 0.7878, 0.0493, 0.6355], ["O", 0.5719, 0.628, 0.6425], ["Al", 0.2013, 0.3535, 0.9295], ["Al", 0.8306, 0.7507, 0.6619], ["O", 0.1067, 0.1481, 0.4426], ["O", 0.9917, 0.627, 0.7472], ["Al", 0.9973, 0.1491, 0.5974], ["Al", 0.2235, 0.4815, 0.8144], ["O", 0.4537, 0.9265, 0.5407], ["Al", 0.2153, 0.0505, 0.5639], ["O", 0.6218, 0.8936, 0.7681], ["O", 0.5967, 0.0626, 0.6019], ["O", 0.4823, 0.7778, 0.7084], ["O", 0.5511, 0.3589, 0.64], ["O", 0.231, 0.3227, 0.477], ["O", 0.5187, 0.8636, 0.6201], ["O", 0.9919, 0.9041, 0.7933], ["Al", 0.6227, 0.1639, 0.4965], ["Al", 0.9158, 0.0186, 0.6645], ["Al", 0.6649, 0.4267, 0.7428], ["O", 0.7468, 0.7267, 0.8173], ["O", 0.7098, 0.7338, 0.8955], ["Al", 0.5021, 0.3966, 0.6876], ["Ca", 0.024, 0.4538, 0.641], ["Al", 0.5377, 0.9231, 0.7247], ["O", 0.1293, 0.0547, 0.741], ["Ca", 0.3914, 0.8301, 0.918], ["O", 0.1434, 0.0946, 0.833], ["O", 0.2757, 0.2055, 0.7794], ["O", 0.1104, 0.2808, 0.7041], ["Al", 0.7221, 0.8896, 0.8889], ["O", 0.9045, 0.6775, 0.5408], ["O", 0.0643, 0.2956, 0.9487], ["O", 0.9311, 0.8647, 0.6715], ["Ca", 0.3157, 0.4531, 0.5209], ["O", 0.7463, 0.4854, 0.5855], ["O", 0.91, 0.6149, 0.6646], ["O", 0.1922, 0.762, 0.9075], ["O", 0.3457, 0.0082, 0.8907], ["O", 0.8701, 0.384, 0.9814], ["Ca", 0.4566, 0.1743, 0.903], ["O", 0.0248, 0.949, 0.4781], ["O", 0.1104, 0.6389, 0.445], ["Al", 0.0286, 0.171, 0.7301], ["O", 0.0498, 0.0527, 0.6379], ["Al", 0.4629, 0.9812, 0.5899], ["Ca", 0.097, 0.8444, 0.6229], ["O", 0.3624, 0.3611, 0.7071], ["O", 0.8554, 0.3112, 0.4449], ["Al", 0.1406, 0.6116, 0.7299], ["Ca", 0.679, 0.2018, 0.663], ["O", 0.1711, 0.569, 0.534], ["Al", 0.6624, 0.3634, 0.8376], ["Ca", 0.8262, 0.9559, 0.757], ["O", 0.5169, 0.4285, 0.5542], ["Al", 0.7664, 0.6059, 0.5489], ["O", 0.9013, 0.1011, 0.7098], ["O", 0.3838, 0.9752, 0.7264], ["O", 0.9363, 0.2792, 0.619], ["Ca", 0.4452, 0.3088, 0.7742], ["Al", 0.8715, 0.2019, 0.8188], ["O", 0.1236, 0.1749, 0.567], ["O", 0.5977, 0.2238, 0.8522], ["O", 0.3829, 0.6086, 0.8907], ["O", 0.3856, 0.8775, 0.9909], ["O", 0.6265, 0.1316, 0.9712], ["O", 0.8874, 0.5674, 0.8568], ["Al", 0.6161, 0.3927, 0.5936], ["Ca", 0.9446, 0.4703, 0.7941], ["O", 0.729, 0.5186, 0.5046], ["O", 0.1604, 0.5225, 0.6861], ["O", 0.7468, 0.8251, 0.4728], ["Al", 0.6161, 0.8113, 0.8129], ["O", 0.4913, 0.3137, 0.9513], ["O", 0.5961, 0.665, 0.4412], ["Al", 0.1201, 0.9859, 0.7901], ["O", 0.1925, 0.4841, 0.7608], ["Ca", 0.2349, 0.0671, 0.6721], ["Al", 0.1411, 0.2302, 0.8069], ["Al", 0.8595, 0.3629, 0.5796], ["O", 0.7026, 0.0638, 0.5259], ["O", 0.9659, 0.4823, 0.4841], ["O", 0.196, 0.9636, 0.9649], ["Al", 0.9331, 0.055, 0.8955], ["Al", 0.0194, 0.5641, 0.5349], ["Al", 0.4091, 0.0266, 0.5028], ["O", 0.7623, 0.1041, 0.8008], ["O", 0.7333, 0.8117, 0.6266], ["O", 0.9884, 0.803, 0.9592], ["O", 0.7414, 0.7048, 0.7062], ["Al", 0.4722, 0.5705, 0.8469], ["O", 0.3789, 0.4696, 0.8203], ["O", 0.2445, 0.7264, 0.7367], ["O", 0.6195, 0.5093, 0.8628], ["Al", 0.5902, 0.4385, 0.5081], ["Ca", 0.0587, 0.2457, 0.5059], ["Al", 0.6018, 0.7352, 0.6072], ["Al", 0.5859, 0.663, 0.6932], ["Al", 0.1085, 0.8733, 0.9331], ["Al", 0.3465, 0.0579, 0.7742], ["O", 0.0799, 0.9989, 0.9017], ["Al", 0.6551, 0.9524, 0.6379], ["O", 0.1358, 0.618, 0.9874], ["O", 0.7172, 0.2656, 0.5894], ["O", 0.8123, 0.4691, 0.738], ["O", 0.2854, 0.437, 0.967], ["O", 0.8658, 0.926, 0.8756], ["O", 0.2511, 0.8123, 0.476], ["Al", 0.3256, 0.8247, 0.7055], ["O", 0.6457, 0.1291, 0.4418], ["O", 0.9784, 0.4728, 0.5762], ["Ca", 0.5595, 0.7955, 0.5015], ["O", 0.8841, 0.3054, 0.5305], ["O", 0.6106, 0.4087, 0.791], ["O", 0.4714, 0.165, 0.5038], ["O", 0.2688, 0.9373, 0.796], ["O", 0.185, 0.6235, 0.8347], ["Ca", 0.7292, 0.7328, 0.9624], ["O", 0.2538, 0.2298, 0.9011], ["O", 0.6948, 0.5332, 0.9638], ["O", 0.6242, 0.9937, 0.6888], ["O", 0.4757, 0.9479, 0.4615], ["O", 0.4897, 0.1008, 0.79], ["O", 0.1178, 0.3719, 0.8274], ["O", 0.6686, 0.312, 0.493], ["Ca", 0.8624, 0.912, 0.5215], ["O", 0.2421, 0.8705, 0.665], ["O", 0.5626, 0.5235, 0.716], ["Ca", 0.3083, 0.7511, 0.8008], ["Al", 0.6166, 0.0882, 0.821], ["O", 0.8163, 0.3466, 0.8296], ["Al", 0.2098, 0.0821, 0.8837], ["O", 0.3247, 0.0482, 0.6019], ["O", 0.8528, 0.0981, 0.9394], ["O", 0.5238, 0.7151, 0.9606], ["O", 0.8952, 0.0686, 0.5676], ["Ca", 0.4957, 0.5157, 0.9446], ["Al", 0.7413, 0.1109, 0.5766], ["Al", 0.2127, 0.3959, 0.7136], ["O", 0.1329, 0.9116, 0.5578], ["O", 0.9372, 0.1827, 0.8661], ["O", 0.9924, 0.2225, 0.7814], ["O", 0.6963, 0.9321, 0.9408], ["Al", 0.1617, 0.9084, 0.5043], ["O", 0.4764, 0.4861, 0.4749], ["O", 0.1534, 0.4797, 0.9017], ["Al", 0.8205, 0.3866, 0.491], ["Al", 0.8659, 0.5997, 0.7164], ["Al", 0.2197, 0.6158, 0.8887], ["O", 0.6021, 0.3032, 0.7173], ["O", 0.6433, 0.7035, 0.557], ["O", 0.2539, 0.0394, 0.5102]]}, "definitions": "The barrier for holes is the channel's valence edge less the insulator's, and that for electrons is the insulator's conduction edge less the channel's. By our own rule, the glass's valence edge passes over one filled level for every 20 anions, which in oxides usually puts it 0.2 to 0.7 eV under the highest, and with nitrogen can put it further. Its conduction edge passes over up to as many empty levels that are spread over fewer than ten atoms.", "run_times": ["r²SCAN and HSE06 on the channel's crystal in our DFT code (8 atoms): 227 s on 16 vCPUs (AMD EPYC).", "melt, quench and vibrations of the glass with PET-MAD, 6 runs (120 atoms): 1,281 to 2,503 s each on 4 vCPUs (AMD EPYC, Intel Xeon).", "r²SCAN relaxation of the glass in our DFT code, 6 runs (120 atoms): 113 to 518 s each on 16 vCPUs (AMD EPYC, Intel Xeon).", "levels of the glass in our DFT code, once with HSE06 and twice with dielectric-dependent PBE0, 6 runs (120 atoms): 210 to 281 s each on 16 vCPUs (AMD EPYC).", "melt and quench of the insulator on the channel with PET-MAD, 10 runs (245 atoms): 531 to 1,505 s each on 16 vCPUs (AMD EPYC, Intel Xeon).", "r²SCAN relaxation of the stack in our DFT code, 10 runs (245 atoms): 160 to 1,078 s each on 16 vCPUs (AMD EPYC, Intel Xeon)."]}